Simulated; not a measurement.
{"property": "capture of carriers at a defect's level", "host": "diamond", "formula": "C", "space_group": "Fd-3m", "defect": "Na on a site of C", "symbol": "Na_C", "level": "(0/-1)", "series": ["Capture at the levels of Na_C in diamond", "Capture at the (0/-1) level of Na_C in diamond, alone and with a neighbouring defect", "Capture at the (0/-1) level of defects on a site of C in diamond", "Capture at the (0/-1) level of Na on a group-IV site, in several hosts"], "method": "Every value is calculated by DFT, and not measured, in our plane-wave PAW DFT code. Each is under its method's name: the screened hybrid HSE06; DD-r²SCAN, which is r²SCAN with a share of 1/ε∞ = 0.173 of unscreened exact exchange; the middle-range hybrid HISS; or plain r²SCAN, whose gap is too narrow. The cell has 216 sites, on r²SCAN's lattice, with a shifted 2×2×2 k-mesh and smooth cutoffs centred on 390 eV (HSE06, DD-r²SCAN, HISS and r²SCAN). Each charge's start came from a search of many sites, shapes and spins in r²SCAN and HSE06. HSE06 relaxed those starts. To find two states that a downhill path joins, one charge's structure is then given the other charge and relaxed. Each method relaxed both states at those spins, and followed each along the line through the minima, with closed shells kept unpolarised. Lower electronic states were searched for at both minima's structures, and not at the other points. The points take a looser SCF tolerance than the default, which moved a test's energy by under 0.2 meV. Where the carrier leaves its orbital on the defect, the difference of the two curves is extended as a straight line. Levels have Kumagai and Oba's correction (Phys. Rev. B 89, 195205), and count from that method's own band edges. Cross-sections follow Alkauskas, Yan and Van de Walle (Phys. Rev. B 90, 075202), on each method's anharmonic curves. All take HSE06's electron–phonon coupling with the bands within 26 meV of the edge, uncorrected for the cell's charge, and a point charge's Sommerfeld factor at HSE06's harmonic mean mass. That analysis is by our own code. There is no spin–orbit coupling, dispersion term, vibrational entropy or narrowing of the gap by vibrations.", "lab_check": {"result": "This kind missed most of the marks that were set before it was compared with measurements. Only its levels passed. The figures are HSE06's, mostly for Si, Ge and GaN, and no gate oxide or silicon nitride was checked.", "levels": "Passed in HSE06 and DD-r²SCAN, and missed in the other two. 55 of 57 were found, and missed by 0.13 eV on average (10% of the gap), and by up to 0.67. DD-r²SCAN's missed by 0.13, HISS's by 0.18 and r²SCAN's by 0.28. Differences within a host missed by 0.14 eV, which is 90% of their mean size, though those over 0.2 eV had the right sign in 93% of pairs. The only three in oxides (Ga₂O₃ and ZnO) were all about 0.4 eV too shallow (34 to 71% of their depth). HSE06's gaps of GaN and AlN are 8% too narrow, and the other hybrids' 5 to 16% too wide. Oxides' gaps may be further off.", "relaxation_energies": "Missed. 20 were too large by 0.17 eV on average (53% of the measured mean), as an offset and not a factor, and the other hybrids' were larger still. In GaN about 0.07 eV of that comes from how the measured ones are defined. Changes within a host were good to 28%, and those over 0.1 eV had the right sign in 96% of pairs. Ten phonon energies were 37% too low, largely as they leave out the ions beyond the cell.", "light": "Missed. All 16 energies were too low, by 0.45 eV on average (17%; DD-r²SCAN's missed by 12% and HISS's by 11%) and by up to 1.3 in ZnO, though changes over 0.2 eV within a host all had the right sign. Ten widths in GaN were within 11% on average, but their order was unreliable.", "cross_sections": "Missed badly. 30 of 44 got a value. The 16 that release under three times their relaxation energy were off by a median factor of 10, and by up to 10⁵. The other 14 were off by a median factor of about 6,000, and by up to 10¹⁰ or more, nearly all too low, as were all 7 at attractive centres.", "barriers": "Missed. The cross-sections' own had a value for only 11, which missed by 0.02 eV on average, or as much as their size. Of the 16 classical barriers on the curves, 8 were under 0.1 eV, and the rest were 0.12 to 2.3 eV. So a high barrier or a small cross-section here doesn't show that the real capture is slow."}, "known_error": "A random sample, of 69 levels of 25 defects, was repeated in HSE06 in a cell about twice as large, at one k-point. In gaps over 2 eV the levels moved by 0.3% of the gap on average, the relaxation energies by 1.5% of their mean and the barriers by 5% of theirs. In narrower gaps those were 1.3%, 7% and 27%, the last mostly in a few cases. Cross-sections typically moved under twofold, but at worst by over 10⁵ (in Ge). By the later, fuller set of those repeats, about one in nine distances between the minima, and one in seven Huang–Rhys factors, moved by 10% or more. Searching 26 crossings in all coordinates changed their barriers by about 20% of their mean, and lowered 5 by over 0.1 eV. In a small cell, VASP's HSE06 repeated 172 sums of the two relaxation energies to 0.3% of their mean in the wider gaps, and to 0.5% in the narrower. In one more it ended in another electronic state, and was 55% higher. A barrier that rests on an extended curve is rough. Searching 47 defects again, with three times the random moves, found a state that was over 0.1 eV lower at 5 of their 154 stable charges (3%), all in oxides.", "definitions": "Q is the mass-weighted distance along the straight line from the higher charge's minimum (x = 0) to the lower's (x = 1). A charge's relaxation energy is its energy at the other's structure above its own minimum. Its phonon energy is from the cell's curvature along Q about that minimum, and its Huang–Rhys factor counts the phonons in its relaxation. A barrier on the curves is the least classical energy at which the two states meet, with the carrier at its band's edge. Tunnelling or a crossing off the line can make a real activation energy far lower, and a repulsive centre's field adds to it. Marcus's is (released − λ)²/4λ, for the mean relaxation energy λ, where the two are within twofold. A capture is inverted if it releases more than the final charge's relaxation energy. Light's energies are vertical ones, between the level and that band's edge. They're given where they lie in the gap and both charges keep the carrier on the defect, and don't show that it glows. A width is at half height, for a Gaussian. It takes one vibration along the line for all those in the cell, and so is narrower than they would give wherever soft and stiff ones both take part. A cross-section is for direct capture by many phonons alone, into one final structure, and is the coefficient over √(3kT/m), with the density-of-states mass. It leaves out capture through excited or hydrogen-like states, other vibrations, Auger capture and light, so a real one can be far larger. The carrier is taken to be in its band, though many oxides trap holes by themselves. A host's atom between the sites, with an empty site beside it, has sometimes just swung aside by about 1 Å, with its bonds whole. A small v is a vacancy.", "notes_with_values_in_HSE06_unless_they_name_another_method": ["Some of these results are doubtful; see the notes after them."], "band_gap_eV": {"HSE06": 5.29, "DD-r²SCAN": 5.59, "HISS": 6.02, "r²SCAN": 4.36}, "level_above_valence_band_eV": {"HSE06": 3.29, "DD-r²SCAN": 3.43, "HISS": 3.64, "r²SCAN": 2.79}, "distance_between_the_minima_u½Å": {"HSE06": 0.9, "DD-r²SCAN": 1.16, "HISS": 1.23, "r²SCAN": 0.83}, "longest_move_of_an_atom_Å": {"HSE06": 0.16, "DD-r²SCAN": 0.21, "HISS": 0.22, "r²SCAN": 0.15}, "states": [{"charge": 0, "net_spin_μB": 3, "structure_in_HSE06": "One Na lies on a 4-fold site of C, with 12 C at 1.90 to 2.56 Å. Only an atom's twelve nearest neighbours are counted, and others may be as near as the last.", "relaxation_energy_eV": {"HSE06": 0.09, "DD-r²SCAN": 0.11, "HISS": 0.11, "r²SCAN": 0.08}, "phonon_energy_meV": {"HSE06": 30, "DD-r²SCAN": 24, "HISS": 22, "r²SCAN": 31}, "Huang_Rhys_factor": {"HSE06": 3.1, "DD-r²SCAN": 4.4, "HISS": 4.9, "r²SCAN": 2.6}}, {"charge": -1, "net_spin_μB": 2, "structure_in_HSE06": "One Na lies on a 4-fold site of C, with 12 C at 1.87 to 2.57 Å. Only an atom's twelve nearest neighbours are counted, and others may be as near as the last.", "relaxation_energy_eV": {"HSE06": 0.12, "DD-r²SCAN": 0.19, "HISS": 0.23, "r²SCAN": 0.04}, "phonon_energy_meV": {"HSE06": 37, "DD-r²SCAN": 37, "HISS": 39, "r²SCAN": 36}, "Huang_Rhys_factor": {"HSE06": 3.3, "DD-r²SCAN": 5.1, "HISS": 6.1, "r²SCAN": 1.2}}], "electron_capture": {"reaction": "Na_C(0) + e⁻ → Na_C(-1)", "centre": "neutral", "energy_released_eV": {"HSE06": 2.0, "DD-r²SCAN": 2.16, "HISS": 2.38, "r²SCAN": 1.57}, "barrier_rests_on_an_extended_curve_in": "HSE06, DD-r²SCAN, HISS and r²SCAN", "barrier_on_the_curves_eV": {"HSE06": "over 2.5", "DD-r²SCAN": "over 2.5", "HISS": "over 2.5", "r²SCAN": "over 2.5"}, "Marcus's_barrier_eV": {"HSE06": "over 2.5", "DD-r²SCAN": "over 2.5", "r²SCAN": "over 2.5"}, "emitted_light_eV": {"HSE06": 1.88, "DD-r²SCAN": 1.97, "HISS": 2.15, "r²SCAN": 1.53}, "its_width_at_0_K_eV": {"HSE06": 0.16, "DD-r²SCAN": 0.21, "HISS": 0.25, "r²SCAN": 0.04}, "absorbed_light_that_frees_the_carrier_eV": {"HSE06": 2.09, "DD-r²SCAN": 2.26, "HISS": 2.49, "r²SCAN": 1.65}, "doubts_on_the_cross_section": "In HSE06 the capture releases over three times its relaxation energy, where one vibration gives far too little, and other routes usually take over.", "direct_multiphonon_cross_section_at_300_K_cm²": {"HSE06": "under 1e-24", "DD-r²SCAN": "under 1e-24", "HISS": "under 1e-24", "r²SCAN": "under 1e-24"}, "in_HSE06": {"coupling_eV_per_u½Å": 0.021, "coupling_taken_at": "Na_C(-1)", "Sommerfeld_factor_at_300_K": 1.0}}, "hole_capture": {"reaction": "Na_C(-1) + h⁺ → Na_C(0)", "centre": "attractive", "energy_released_eV": {"HSE06": 3.29, "DD-r²SCAN": 3.43, "HISS": 3.64, "r²SCAN": 2.79}, "barrier_on_the_curves_eV": {"HSE06": "over 2.5", "DD-r²SCAN": "not found, as the level stops moving", "HISS": "not found, as the level stops moving", "r²SCAN": "over 2.5"}, "Marcus's_barrier_eV": {"HSE06": "over 2.5", "DD-r²SCAN": "over 2.5", "r²SCAN": "over 2.5"}, "emitted_light_eV": {"HSE06": 3.2, "DD-r²SCAN": 3.33, "HISS": 3.53, "r²SCAN": 2.71}, "its_width_at_0_K_eV": {"HSE06": 0.12, "DD-r²SCAN": 0.11, "HISS": 0.11, "r²SCAN": 0.12}, "absorbed_light_that_frees_the_carrier_eV": {"HSE06": 3.42, "DD-r²SCAN": 3.62, "HISS": 3.87, "r²SCAN": 2.83}, "doubts_on_the_cross_section": "In HSE06 the capture releases over three times its relaxation energy, where one vibration gives far too little, and other routes usually take over. The coupling is that of one of several orbitals of nearly the same energy, so the carrier's own may differ. An attractive centre often captures much faster through its hydrogen-like states.", "direct_multiphonon_cross_section_at_300_K_cm²": {"HSE06": "under 1e-24", "r²SCAN": "under 1e-24"}, "in_HSE06": {"coupling_eV_per_u½Å": 0.011, "coupling_taken_at": "Na_C(0)", "Sommerfeld_factor_at_300_K": 16.0}}, "agreement_between_methods": {"the_level_lies": {"in the gap's upper half": "HSE06, DD-r²SCAN, HISS and r²SCAN"}, "the_lower_barrier_on_the_curves_is": {"neither, within 0.05 eV or both too high": "HSE06 and r²SCAN"}, "the_electron's_capture_is": {"inverted": "HSE06, DD-r²SCAN, HISS and r²SCAN"}, "the_hole's_capture_is": {"inverted": "HSE06, DD-r²SCAN, HISS and r²SCAN"}, "range_of_λ_among_the_hybrids_as_percent_of_its_mean": 45}, "atoms_in_HSE06": {"orbital_that_takes_the_carrier": "By Löwdin's projections at x = 0.5 and one k-point, which can make like atoms differ, it has 38% on C2 (mostly p) and 30% on C1 (mostly p), and 3% on the half of the atoms that is furthest from the defect.", "bonds_and_near_distances_that_change_most_Å_from_0_to_-1": ["C10–Na1 2.954 → 2.806", "C9–Na1 2.954 → 2.806", "C8–Na1 2.558 → 2.451", "C5–Na1 2.558 → 2.451", "C6–Na1 2.558 → 2.451", "C7–Na1 2.558 → 2.451"], "columns": "atom | place at x = 0, in Å from the defect's middle | move to x = 1, in Å | moments at x = 0 and 1, in μB", "nearest_atoms": ["Na1 | 0.00 0.00 0.00 | -0.16 0.00 0.00 | 0.17 0.11", "C1 | 1.10 1.10 -1.10 | -0.04 -0.04 0.04 | 0.41 0.09", "C2 | 1.10 -1.10 1.10 | -0.04 0.04 -0.04 | 0.41 0.09", "C3 | -1.10 -1.10 -1.10 | -0.02 -0.04 -0.04 | 0.41 0.46", "C4 | -1.10 1.10 1.10 | -0.02 0.04 0.04 | 0.41 0.46", "C5 | -1.81 -1.81 -0.02 | 0.00 -0.01 0.00 | 0.03 0.03", "C6 | -1.81 1.81 0.02 | 0.00 0.01 0.00 | 0.03 0.03", "C7 | -1.81 -0.02 -1.81 | 0.00 0.00 -0.01 | 0.03 0.03", "C8 | -1.81 0.02 1.81 | 0.00 0.00 0.01 | 0.03 0.03", "C9 | -2.67 0.89 -0.89 | 0.01 0.00 0.00 | 0.01 0.01", "C10 | -2.67 -0.89 0.89 | 0.01 0.00 0.00 | 0.01 0.01"]}, "curves_in_HSE06": {"columns": "x | Q in u½Å | the cell's energy in eV above its own minimum, of Na_C(0) | of Na_C(-1). Brackets mark a point that the curve leaves out, as one charge's electrons are changing their state there or before it, and a dash one that wasn't obtained.", "points": ["-4.35 | -3.91 | 2.632 | –", "-3.40 | -3.06 | 1.442 | –", "-2.44 | -2.19 | 0.659 | –", "-1.24 | -1.12 | 0.149 | (0.171)", "0.00 | 0.00 | 0.000 | 0.121", "0.25 | 0.22 | 0.006 | 0.070", "0.50 | 0.45 | 0.023 | 0.032", "0.75 | 0.67 | 0.052 | 0.008", "1.00 | 0.90 | 0.094 | 0.000", "2.04 | 1.84 | 0.434 | 0.161", "2.98 | 2.68 | 1.027 | 0.633", "3.86 | 3.47 | 1.903 | 1.429", "4.73 | 4.25 | 3.155 | 2.629"]}, "host_crystal": {"primitive_cell_Å": ["0.0000 1.7799 -1.7799", "-1.7799 -1.7799 0.0000", "0.0000 1.7799 1.7799"], "supercell_matrix": [[-3, 0, 3], [-3, 0, -3], [-3, -6, -3]], "nearest_image_Å": 10.7, "means_over_directions_in_r²SCAN": {"optical_permittivity": 5.78, "static_permittivity": 5.78}, "masses_of_one_band_and_valley_in_HSE06": {"electron": {"density_of_states": 0.48, "harmonic_mean": 0.37}, "hole": {"density_of_states": 0.61, "harmonic_mean": 0.33}}}, "notes_on_the_results": {"notes_with_values_in_HSE06_unless_they_name_another_method": ["In the search for starts Na_C(-1) had another spin within 0.1 eV, so its spin is undecided.", "In DD-r²SCAN and HISS the level stops moving along the line before it reaches the valence band. An excited state, which an extended curve may follow, or other motions could still take it there, so this doesn't show that holes are captured slowly."]}, "run_times": ["HSE06 relaxation and search for lower electronic states in our DFT code, 3 runs (216 atoms): 28 to 39 s each on one H100.", "HSE06 in our DFT code: both charges' relaxations, the points of both curves, and the searches for lower electronic states (216 atoms): 210 s on one H100.", "HSE06 relaxation of the perfect supercell, and band edges in the primitive cell, in our DFT code (216 atoms): 9 s on one H200.", "HSE06 electron–phonon couplings with the band edges in our DFT code (216 atoms): 130 s on one H100.", "DD-r²SCAN in our DFT code: both charges' relaxations, the points of both curves, and the searches for lower electronic states (216 atoms): 246 s on one H100.", "DD-r²SCAN relaxation of the perfect supercell, and band edges in the primitive cell, in our DFT code (216 atoms): 15 s on one H200.", "HISS in our DFT code: both charges' relaxations, the points of both curves, and the searches for lower electronic states (216 atoms): 238 s on one H100.", "HISS relaxation of the perfect supercell, and band edges in the primitive cell, in our DFT code (216 atoms): 27 s on one H200.", "r²SCAN in our DFT code: both charges' relaxations, the points of both curves, and the searches for lower electronic states (216 atoms): 1,540 s on 32 vCPUs (AMD EPYC 9755).", "r²SCAN relaxation of the perfect supercell, and band edges in the primitive cell, in our DFT code (216 atoms): 27 s on 32 vCPUs (Intel Xeon)."]}